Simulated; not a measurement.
{"formula": "Ca3N4", "space_group": "C2/m", "property": "electric field gradients and quadrupole couplings", "method": {"name": "r²SCAN", "program": "dft", "known_error": "In our tests on 74 crystals, 83 quadrupole couplings of various elements lay typically 10% from the measured ones, and within 25% four times in five, though small ones can be far off."}, "notes": ["The gradients are for atoms at rest. Vzz is the tensor's principal value of largest size. A coupling is the size of eQVzz/h, for the isotope's tabulated quadrupole moment Q (Stone, IAEA, INDC(NDS)-0833, 2021). A site's number counts its element's sites in the structure's order."], "caution": "Some of these results are doubtful; see the notes after them.", "values": {"sites": {"Ca1": {"Vzz_1e21_V_per_m2": 1.2, "asymmetry": 0.64, "isotope": "43Ca", "quadrupole_coupling_size_MHz": 1.19, "highest_NQR_line_MHz": 0.243}, "Ca2": {"Vzz_1e21_V_per_m2": 5.29, "asymmetry": 0.47, "isotope": "43Ca", "quadrupole_coupling_size_MHz": 5.21, "highest_NQR_line_MHz": 1.09}, "N1": {"Vzz_1e21_V_per_m2": -7.22, "asymmetry": 0.07, "Vzz_axis": "towards a neighbouring N", "isotope": "14N", "quadrupole_coupling_size_MHz": 3.57, "highest_NQR_line_MHz": 2.74}, "N2": {"Vzz_1e21_V_per_m2": 4.8, "asymmetry": 0.18, "Vzz_axis": "at 72° to its shortest bond (to Ca)", "isotope": "14N", "quadrupole_coupling_size_MHz": 2.37, "highest_NQR_line_MHz": 1.89}}}, "structure": {"cell": {"a": 6.451, "b": 3.615, "c": 9.258, "beta": 89}, "sites": [["Ca", "2a", 0, 0, 0], ["Ca", "4i", 0.3411, 0, 0.7294], ["N", "4i", 0.0725, 0, 0.5345], ["N", "4i", 0.3306, 0, 0.1644]], "relaxed_in": "r²SCAN", "starting_structure": "a calculated one from the Alexandria database"}, "ground_state": {"method": "r²SCAN", "program": "dft", "energy_above_hull_meV_per_atom": 114, "magnetic_order": "none"}, "notes_on_the_results": {"notes": ["By Löwdin's projections, N1's p orbital along the axis of Vzz holds 1.30 electrons, and the two across it 1.12 each on average; N2's p orbital along the axis of Vzz holds 1.29 electrons, and the two across it 1.48 each on average. These counts move charge from anions to cations, so they compare only between sites with like neighbours, and to about 0.03 electron. In our tests an imbalance of under 0.2 electron followed the gradient poorly.", "At Ca1 and Ca2, a coarser mesh of k-points may change the gradient by up to a quarter, or by 0.04 × 10²¹ V/m² where it is small."]}, "run_times": {"this_property": ["r²SCAN single point with electric field gradients, 2 runs (7 atoms): 18 s (1,728 k-points) and 27 s (3,750 k-points) on 16 vCPUs (Intel Xeon).", "r²SCAN single point (7 atoms, 810 k-points): 48 s on 4 vCPUs (Intel Xeon).", "Together these used 15 vCPU-minutes."]}}